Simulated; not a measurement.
{"formula": "C13H11CuN3O5S", "space_group": "P1", "property": "orbital make-up of the electronic states", "method": {"name": "r²SCAN+rVV10, with Löwdin's projections of the states", "program": "our DFT code", "known_error": "In our tests on 61 crystals, our DFT code and VASP agreed within 0.05 eV on a centre and 1 point on a share nine times in ten, but another choice of orbitals often changes a share by 10 to 60% of itself, and typically moves a centre by 0.1 eV, or by 0.3 for an early metal's d and 0.7 for a metal's p."}, "notes": ["Our DFT code projects the states on free atoms' orbitals, made orthogonal by Löwdin's method, and our own script averages over energy, so counts and shares are approximate.", "A shell's centre is the mean energy of the middle 80% of its filled states, over all its element's atoms, and its marks are the means around their 10% and 90% points. Its count includes its share of the bonds, so a formally empty shell has one too.", "Energies are from the valence-band top, and states are counted down to −12 eV. A shell may have gaps between its marks, so its centre is a mean and needn't be a level. Weight in a distant band can pull a mark far out, and the centre too.", "The shares of the highest filled and the lowest empty state are means over any states that are degenerate with them. Those within 0.3 eV can differ, since a flatter band nearby can outweigh that state.", "The rest of the states lies in shells that aren't named, such as most elements' outer s, or in no orbital, as between the atoms. Most metals' empty p shells aren't projected on, so their neighbours' counts and shares take in part of that weight.", "The remaining notes are on the crystal's structure and ground state.", "Without a U, the gap in r²SCAN+rVV10 of a compound with moments on an open d shell can be several times too narrow.", "r²SCAN+rVV10 can choose the wrong magnetic order, or give one to a crystal that really has none."], "caution": "Some of these results are doubtful; see the notes after them.", "structure": {"cell": {"a": 7.573, "b": 9.22, "c": 10.814, "alpha": 106.62, "beta": 101.2, "gamma": 90.55}, "sites": [["Cu", "1a", -0.0007, 0.0004, -0.0023], ["Cu", "1a", 0.456, 0.3597, 0.8378], ["C", "1a", 0.0154, 0.3615, 0.3505], ["C", "1a", 0.0445, 0.2249, 0.2638], ["C", "1a", 0.1391, 0.5376, 0.9854], ["C", "1a", 0.2316, 0.9224, 0.659], ["C", "1a", 0.2371, 0.8877, 0.5265], ["C", "1a", 0.3049, 0.0628, 0.7422], ["C", "1a", 0.3125, 0.1046, 0.8868], ["C", "1a", 0.3144, 0.9948, 0.4813], ["C", "1a", 0.3833, 0.1336, 0.5705], ["C", "1a", 0.4065, 0.4478, 0.1585], ["C", "1a", 0.4198, 0.2946, 0.0894], ["C", "1a", 0.4484, 0.4993, 0.2958], ["C", "1a", 0.4803, 0.1968, 0.1649], ["C", "1a", 0.5064, 0.4003, 0.3684], ["C", "1a", 0.5235, 0.2495, 0.3013], ["C", "1a", 0.5976, 0.8183, 0.8484], ["C", "1a", 0.7545, 0.8404, 0.5394], ["C", "1a", 0.778, 0.9339, 0.4628], ["C", "1a", 0.7816, 0.8986, 0.6761], ["C", "1a", 0.8284, 0.2491, 0.9386], ["C", "1a", 0.8341, 0.086, 0.5259], ["C", "1a", 0.8331, 0.0534, 0.7409], ["C", "1a", 0.8558, 0.4326, 0.1651], ["C", "1a", 0.86, 0.1455, 0.6617], ["C", "1a", 0.8898, 0.2934, 0.0849], ["C", "1a", 0.9208, 0.4672, 0.3], ["O", "1a", 0.0339, 0.7601, 0.2436], ["O", "1a", 0.1115, 0.8981, 0.1283], ["O", "1a", 0.1884, 0.4622, 0.6874], ["O", "1a", 0.2556, 0.0097, 0.9342], ["O", "1a", 0.3207, 0.5934, 0.5889], ["O", "1a", 0.4822, 0.5576, 0.9731], ["O", "1a", 0.4816, 0.4713, 0.7095], ["O", "1a", 0.7495, 0.341, 0.8859], ["O", "1a", 0.8296, 0.8746, 0.1429], ["O", "1a", 0.9484, 0.797, 0.8691], ["N", "1a", 0.3254, 0.5104, 0.6608], ["N", "1a", 0.3786, 0.1661, 0.6982], ["N", "1a", 0.3845, 0.2463, 0.9521], ["N", "1a", 0.8668, 0.1075, 0.8781], ["N", "1a", 0.9836, 0.1924, 0.1339], ["N", "1a", 0.9875, 0.8426, 0.1728], ["H", "1a", 0.0669, 0.3851, 0.4555], ["H", "1a", 0.0514, 0.5534, 0.0561], ["H", "1a", 0.1084, 0.6151, 0.9259], ["H", "1a", 0.1195, 0.1391, 0.2973], ["H", "1a", 0.1299, 0.4204, 0.9239], ["H", "1a", 0.1741, 0.8433, 0.7], ["H", "1a", 0.1826, 0.7787, 0.4592], ["H", "1a", 0.3218, 0.9703, 0.3783], ["H", "1a", 0.4453, 0.2216, 0.5415], ["H", "1a", 0.4358, 0.618, 0.3451], ["H", "1a", 0.4946, 0.0791, 0.1154], ["H", "1a", 0.4724, 0.7971, 0.775], ["H", "1a", 0.5398, 0.4414, 0.4751], ["H", "1a", 0.5729, 0.1707, 0.3555], ["H", "1a", 0.5972, 0.7459, 0.9123], ["H", "1a", 0.6218, 0.9375, 0.905], ["H", "1a", 0.7166, 0.7202, 0.4947], ["H", "1a", 0.7587, 0.8884, 0.3565], ["H", "1a", 0.7814, 0.5107, 0.1202], ["H", "1a", 0.8605, 0.1599, 0.4686], ["H", "1a", 0.9035, 0.2641, 0.7081], ["H", "1a", 0.8997, 0.5764, 0.3647], ["S", "1a", 0.3641, 0.5901, 0.0771], ["S", "1a", 0.7754, 0.7615, 0.7622]], "relaxed_in": "r²SCAN+rVV10", "starting_structure": "a measured one from the Crystallography Open Database"}, "values": {"filled_shells": {"Cu 3d": {"electrons_per_atom": 9.3, "centre_eV": -2.12, "lower_mark_eV": -4.5, "upper_mark_eV": -0.6}, "C 2p": {"electrons_per_atom": 2.7, "centre_eV": -5.37, "lower_mark_eV": -9.8, "upper_mark_eV": -1.8}, "O 2p": {"electrons_per_atom": 4.6, "centre_eV": -3.88, "lower_mark_eV": -8.6, "upper_mark_eV": -1.1}, "N 2p": {"electrons_per_atom": 3.0, "centre_eV": -5.84, "lower_mark_eV": -9.5, "upper_mark_eV": -1.3}, "H 1s": {"electrons_per_atom": 0.7, "centre_eV": -6.22, "lower_mark_eV": -10.5, "upper_mark_eV": -3.8}, "S 3p": {"electrons_per_atom": 2.7, "centre_eV": -5.21, "lower_mark_eV": -8.4, "upper_mark_eV": -1.6}}, "shares_within_0.3_eV_of_the_valence_band_top_percent": {"Cu 3d": 33, "O 2p": 28, "N 2p": 17, "C 2p": 13, "S 3p": 3, "H 1s": 1, "the rest": 6}, "shares_within_0.3_eV_of_the_conduction_band_bottom_percent": {"Cu 3d": 57, "O 2p": 15, "N 2p": 13, "C 2p": 5, "S 3p": 1, "H 1s": 1, "the rest": 8}, "shares_of_the_highest_filled_state_percent": {"O 2p": 31, "Cu 3d": 27, "N 2p": 20, "C 2p": 11, "S 3p": 3, "H 1s": 1, "the rest": 8}, "shares_of_the_lowest_empty_state_percent": {"Cu 3d": 57, "O 2p": 15, "N 2p": 13, "C 2p": 5, "S 3p": 1, "H 1s": 1, "the rest": 8}}, "ground_state": {"method": "r²SCAN+rVV10", "program": "our DFT code", "energy_above_hull_meV_per_atom": 383, "magnetic_order": "ferrimagnetic", "kind_of_order_is_decided_in_this_method": false}, "notes_on_the_results": {"notes": ["What a shell has below the lowest energy that is counted, as in the 2s bands of N, O and F, is left out, so its count can be short. That limit may run through a band here, so the marks and centres of H 1s may depend on it.", "The remaining notes are on the crystal's structure and ground state.", "The magnetic order is undecided, since the lowest states are too close to rank with confidence. Its opposed Cu moments are equal, as in an antiferromagnet, and it counts as ferrimagnetic only because no symmetry relates their sites."]}, "run_times": {"this_property": ["Our DFT code, r²SCAN+rVV10 single point with density of states (68 atoms, 36 k-points, 336-point k-mesh for the density of states, spin-polarised): 16 min on 16 vCPUs (AMD EPYC)."]}}